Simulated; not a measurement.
{"formula": "GeF3", "space_group": "Fm-3m", "property": "relaxed structure and formation energy", "method": {"name": "r²SCAN", "program": "dft", "known_error": "On oxides and halides in our tests, it missed measured formation enthalpies by 0.07 eV per atom and volumes by 1% on average. Its competing phases and elements may have used any of our builds. Put on one zero, their energies agreed within 0.13 meV per atom in nine of ten, but about one magnetic run in fifty ended in another state."}, "notes": ["The hull is built from a list of measured and predicted phases of these elements, in the same method. Most of those were relaxed by a learned potential and then loosely by DFT, which in a few left the potential's cell as it was.", "A label such as Ge1 counts that element's sites, in the structure's order.", "The formation energy is relative to diamond Ge and F₂ molecules.", "The gap of a halide in r²SCAN is typically 25 to 35% too narrow, by our tests."], "caution": "Some of these results are doubtful; see the notes after them.", "values": {"formation_energy_eV_per_atom": -2.397, "energy_above_hull_meV_per_atom": 34, "cohesive_energy_eV_per_atom": 4.03, "band_gap_eV": 4.28, "gap_is_direct": false, "least_direct_gap_eV": 4.89, "density_g_per_cm3": 3.3, "volume_Å3_per_atom": 16.32, "magnetic_order": "none", "dimensions_of_bonding": 3, "is_polar": false, "nearest_neighbours_Å": {"Ge–F": 1.8}, "neighbours": {"Ge1": "6 F at 1.80 Å [GeF₆ octahedron]", "Ge2": "6 F at 2.22 Å [GeF₆ octahedron]", "F": "2 Ge at 1.80 and 2.22 Å (180° apart)"}, "lowest_mixture_of_other_formulas": [{"formula": "Ge3F8", "space_group": "P2_1/c", "share_of_atoms": 0.688, "formation_energy_eV_per_atom": -2.385, "structure_is_from": "the Materials Project"}, {"formula": "GeF4", "space_group": "Cmce", "share_of_atoms": 0.312, "formation_energy_eV_per_atom": -2.532, "structure_is_from": "our own calculations"}], "energy_above_that_mixture_meV_per_atom": 34}, "structure": {"cell": {"a": 8.053}, "sites": [["Ge", "4a", 0, 0, 0], ["Ge", "4b", 0.5, 0.5, 0.5], ["F", "24e", 0.2241, 0, 0]], "relaxed_in": "r²SCAN", "before_relaxation": {"source": "a calculated one, made by putting other elements into a structure from the Materials Project or the Crystallography Open Database and relaxing it with the learned potential PET-OMat", "space_group": "Fm-3m", "cell": {"a": 8.142}, "sites": [["Ge", "4a", 0, 0, 0], ["Ge", "4b", 0.5, 0.5, 0.5], ["F", "24e", 0.226, 0, 0]]}}, "notes_on_the_results": {"notes": ["A learned potential took the relaxation's first steps, and DFT finished it. Its relaxation looked for no distortion of lower symmetry, except any that an order of spins or orbitals brings. A separate calculation of its harmonic phonons, in the same method, gave an imaginary mode. That may mean that the crystal would distort at 0 K. These values are for the structure as given.", "Through its 6 F, each Ge shares corners with 6 Ge (Ge–F–Ge 180°).", "The GeF₄ in the mixture lies 4 meV per atom below a measured form, which is in space group I-43m (COD 1530188).", "Only estimates put some other structures of this formula higher, so one may still be lower. They rest partly on a stored DFT result in the DFT code's r²SCAN+rVV10, shifted by a fit to the scale of the DFT code's r²SCAN, and partly on a structure that a learned potential relaxed, and DFT didn't. The nearest are in space groups P4_2/mcm and P-1, and are estimated to lie about 10 and 15 meV per atom higher.", "The relaxed crystal is itself among the listed phases, one built by analogy.", "No moments survive from a start with parallel spins.", "The band gap is indirect, from X to L. The least direct gap lies at L."]}, "run_times": {"relaxation_and_ground_state": ["r²SCAN single point (8 atoms, 4×4×4 k-mesh, spin-polarised): 8 s on 4 vCPUs (AMD EPYC).", "r²SCAN relaxation, 2 runs (8 atoms): 7 s (4×4×4 k-mesh, 6 steps) and 7 s (7×7×7 k-mesh, 2 steps) on 4 vCPUs (AMD EPYC).", "r²SCAN single point with band energies, 2 runs (8 atoms, 4×4×4 k-mesh): 6 s (bands at 34 k-points) and 6 s (bands at 20 k-points) on 4 vCPUs (AMD EPYC).", "Together these used 2.3 vCPU-minutes."]}}